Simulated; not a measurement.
{"step": "Ir(hfac)(CO)2* → Ir(CF3C(O)CC(CF3)O)(CO)2* + H*", "covered_by": "Al*, 8 in the cell, or 4.4 a nm²", "abbreviations": {"hfac": "hexafluoroacetylacetonate, C5HO2F6"}, "face": "Ir(211)", "about": "Part of a network of reactions for the thermal atomic layer deposition of Ir on itself. The slab was cut from the crystal at rev-vdW-DF2's lattice (a = 3.859 Å), and is 8.5 Å thick, with its lowest 50% of atoms held. It has (111) terraces three atoms wide, between (100) steps. In rev-vdW-DF2's tests of this slab with Cl, CO and an adatom, a finer k-mesh than the energies' moved an energy of adsorption by up to 0.008 eV (0.4%), a wider cell (where the site was the same) by 0.009 eV (0.5%), and more held layers by 0.02 eV (1.2%), where the percentages are of those energies' mean size.", "method": "Plane-wave PAW DFT in our DFT code. rev-vdW-DF2 made the structures and vibrations, from starts that learned potentials proposed, and r²SCAN+rVV10, optB88-vdW and RPBE are single points on those structures. optB88-vdW is close kin to rev-vdW-DF2, so their agreement shows little. RPBE has no dispersion, so it binds large fragments too weakly, to the slab and to each other. A star marks what is adsorbed. Energies are electronic, with no zero-point energy unless they say so. PET-MAD ran with D3 dispersion. The slab is Ir120, with its lowest 60 atoms held, in a cell of 1.82 nm² by 25 Å, with a dipole correction. Its k-mesh is 2×2 shifted for structures and 2×2 shifted for energies, which are extrapolated from a Gaussian smearing of 0.2 eV. Each energy had a search for lower electronic states. rev-vdW-DF2's also tested for a magnet, and the other methods have spin only where it found one. In a bond or a structure the slab's atoms are marked (s) and the layer's (l), and z is from the slab's highest atom under the layer alone. Atoms count as bonded within 1.22 times the sum of their covalent radii plus 0.1 Å, and hollows of different stacking aren't told apart. Wavenumbers are with the slab held still, so by the reduced mass the stretch of a bond to one of its atoms is too low, by up to about half where that atom is much the lighter. The layer is held still too, so the stretch of a heavy atom's bond to one of its light atoms can be several times too low. The layer serves as the surface. Its atoms stay near their places in the lowest arrangement found in which all touch the slab, and none of the slab's moves by over about 1.8 Å. Each energy is taken against that layer alone. Whatever the equation names is added to the whole layer. Whether such a layer would form, or last at a process's temperature, isn't tested here. Each reactant and product is at its lowest found, in a cell of its own with the whole layer.", "the_layer_alone_in_rev-vdW-DF2": {"copies_by_their_bonds": {"Al to 5 Ir": 8}, "contacts_of_bonding_length_between_copies": {"Al–Al": 6}}, "search": "The learned potential PET-MAD began 18 scans and 40 guesses with the bonds half made, and refined the lowest. DFT tried 1 of its lowest paths, and a lower one may exist. Moves between sites are taken to be faster than the step.", "known_errors": ["Against 15 barriers of small molecules on Ru, Rh, Ir and NiAl, derived from measurements (three are those of functionals that match molecular beams, one of them RPBE), the mean absolute error was 0.41 eV (46% of the mean size) in rev-vdW-DF2, 0.50 (55%) in r²SCAN+rVV10, 0.35 (39%) in optB88-vdW and 0.16 (18%) in RPBE. On average rev-vdW-DF2 put the 7 from the gas 0.56 eV (77%) too low, the 5 splittings on the surface 0.29 eV (31%) too low and the 3 recombinations 0.28 eV (22%) too high. In rev-vdW-DF2, 29 differences between them of over 0.2 eV (0.87 on average) were 58% off, and 86% had the right sign. So rev-vdW-DF2 missed our pass mark (0.2 eV and 25%, with differences under 50% off and 85% right in sign). RPBE met it. Trends between faces are barely tested. No measured case had a halogen, a precursor or a large ligand, or was on Mo or a silicide.", "In all 26 whole reactions that were checked against tabulated enthalpies (of metal halides, carbonyls and RuO₄), all four methods put the way from the gaseous precursor to the film too far uphill, by a mean 1.6 to 1.9 eV a molecule (47% to 57% of the mean size). Their spread doesn't show this error, and how it's shared among the steps is unknown.", "That check is of clean faces. Among spectators only two values were checked, water's binding among O on Ru and CO's barrier to burning among O on Rh (with 0.44 of a layer, against the measured 0.5), and the mean absolute error was 0.18 eV (20% of the mean size) in rev-vdW-DF2, 0.33 (37%) in r²SCAN+rVV10, 0.18 (21%) in optB88-vdW and 0.27 (30%) in RPBE. These are too few for a pass.", "A lower arrangement may exist. A fragment that is no step's reactant has seldom had such a start.", "Of 161 random states and tops on covered faces, a search twice as long from another seed found one lower by over 0.1 eV for 29 (18%), by 1.12 eV at most, and only a higher one for 25. It found one for 1 of the 2 that had none.", "In 14 random cases with no spin in the narrower cells, VASP's r²SCAN+rVV10 gave the saddles' heights over their two ends within 0.008 eV of this program's on average (1.0% of their mean size), and 0.04 eV at worst."], "outcome": "The top is a saddle that was converged on DFT's forces, with a negative curvature along its mode. DFT relaxations from its two sides gave the structures before and after it. Those could stop at 0.05 eV/Å, so either may be a shelf and no true minimum.", "top_above_the_reactants_eV": {"covered": {"rev-vdW-DF2": 1.44, "r²SCAN+rVV10": 1.3, "optB88-vdW": 1.61, "RPBE": 2.26, "range": "0.96 eV, 58% of their mean size (0.31 eV without RPBE)"}}, "top_above_the_free_molecule_eV": {"covered": {"rev-vdW-DF2": -4.08, "r²SCAN+rVV10": -4.99, "optB88-vdW": -4.06, "RPBE": -0.88, "range": "4.11 eV, 117% of their mean size (0.93 eV without RPBE)", "signs": "agree"}, "clean": {"rev-vdW-DF2": -2.62, "r²SCAN+rVV10": -3.44, "optB88-vdW": -2.48, "RPBE": 0.05}}, "rise_of_the_top_from_the_clean_face_eV": {"rev-vdW-DF2": -1.46, "r²SCAN+rVV10": -1.54, "optB88-vdW": -1.57, "RPBE": -0.92, "range": "0.65 eV, 47% of their mean size (0.11 eV without RPBE)", "signs": "agree"}, "rates": {"about": "By transition-state theory, at kT/h over the highest in free energy of the top and the two sides, with no tunnelling, diffusion or count of equivalent paths. Where two fragments meet, a constant is per site, and is to be multiplied by both coverages. The adsorbate's atoms vibrate harmonically on a rigid slab, with imaginary modes and those under 50 cm⁻¹ raised to that, which understates the entropy of what is loosely bound. They leave out the layer's own vibrations and the entropy of its arrangements. The products apart have no energy here, so no rise to them is counted.", "°C": [200, 300, 400], "forward": {"rev-vdW-DF2_zero_point_change_to_the_top_eV": -0.21, "rev-vdW-DF2_prefactor_over_the_top_at_300_°C_per_s": "4.4e+11", "log10_rate_constant_per_s": {"rev-vdW-DF2": [-1.5, 0.9, 2.5], "r²SCAN+rVV10": [0.0, 2.1, 3.5], "optB88-vdW": [-3.3, -0.6, 1.2], "RPBE": [-10.3, -6.4, -3.7], "range": [10.3, 8.5, 7.2], "range_without_RPBE": [3.3, 2.7, 2.3]}}, "from_the_gas": {"about": "Of an ideal gas that is trapped at every collision, and then either leaves or takes this step, on 15 sites a nm².", "collisions_per_site_and_s_at_10_Pa": [3800.0, 3400.0, 3200.0], "log10_chance_per_collision": {"rev-vdW-DF2": [0.0, 0.0, 0.0], "r²SCAN+rVV10": [0.0, 0.0, 0.0], "optB88-vdW": [0.0, 0.0, 0.0], "RPBE": [0.0, 0.0, -0.2], "range": [0.0, 0.0, 0.2], "range_without_RPBE": [0.0, 0.0, 0.0]}}}, "in_rev-vdW-DF2": {"apart": {"Ir(hfac)(CO)2*": "Ir to 3 Ir; C to 1 Ir; O to 2 Al (×2)"}, "along_the_path": {"before": {"eV_against_the_top_on_the_structures_mesh": -0.96, "parting_C8–H9_Å": 1.11, "bonded": "Ir to 3 Ir; C to 1 Ir (×2); O to 2 Al (×2); C to 1 Al and 1 Ir"}, "top": {"eV_against_the_top_on_the_structures_mesh": 0.0, "parting_C8–H9_Å": 1.69, "bonded": "Ir to 3 Ir; C to 1 Ir; O to 2 Al (×2); C to 1 Al and 1 Ir; C to 2 Ir; H to 1 Ir"}, "after": {"eV_against_the_top_on_the_structures_mesh": -0.34, "parting_C8–H9_Å": 2.52, "bonded": "Ir to 3 Ir; C to 1 Ir; O to 2 Al (×2); C to 1 Al and 1 Ir; C to 2 Ir; H to 1 Ir"}}, "at_the_top": {"bonds_to_the_slab_Å": {"Ir1–Ir(s)": [2.54, 2.74, 2.75], "C4–Ir(s)": [1.96], "O6–Al(l)": [1.8, 1.95], "C7–Ir(s)": [2.19], "C7–Al(l)": [2.54], "C8–Ir(s)": [2.11, 2.36], "H9–Ir(s)": [1.66], "O11–Al(l)": [1.83, 1.99]}, "own_bonds_Å": {"Ir1–C2": 1.85, "C2–O3": 1.16, "Ir1–C4": 2.15, "C4–O5": 1.18, "O6–C7": 1.47, "C7–C8": 1.51, "Ir1–C10": 2.1, "C8–C10": 1.6, "C10–O11": 1.5, "C10–C12": 1.55, "C12–F13": 1.35, "C12–F14": 1.37, "C12–F15": 1.35, "C7–C16": 1.55, "C16–F17": 1.38, "C16–F18": 1.35, "C16–F19": 1.34}, "bader_charge_e": -2.72, "bader_charges_e": {"Ir1": 0.4, "C2": 0.96, "O3": -1.1, "C4": 0.81, "O5": -1.08, "O6": -1.36, "C7": 0.29, "C8": -0.2, "C10": 0.27, "O11": -1.36, "C12": 1.74, "F13": -0.62, "F14": -0.63, "F15": -0.63, "C16": 1.73, "F17": -0.66, "F18": -0.65, "F19": -0.62}, "work_function_eV": {"the_layer_alone": 4.86, "with_it": 5.37}, "wavenumbers_cm-1": "831i 51 54 63 67 76 88 91 104 113 143 150 156 178 197 207 221 253 261 288 338 374 386 418 433 444 456 469 488 500 504 516 524 542 547 566 587 597 618 659 685 724 754 769 833 865 900 985 1054 1081 1106 1112 1166 1180 1822 1891 1977", "structure_Å": "Ir1 0.00 0.00 1.85; C2 1.21 -0.04 3.24; O3 2.10 -0.01 3.99; C4 0.01 2.15 1.95; O5 -0.45 2.81 2.81; O6 -1.88 -4.54 1.77; C7 -0.44 -4.49 1.49; C8 -0.10 -3.03 1.33; H9 1.52 -3.04 1.83; C10 -0.81 -1.90 2.22; O11 -2.25 -1.80 1.84; C12 -0.92 -2.11 3.75; F13 -1.79 -3.06 4.12; F14 -1.37 -0.96 4.34; F15 0.29 -2.39 4.30; C16 0.15 -5.39 2.61; F17 -0.47 -6.62 2.54; F18 1.48 -5.61 2.55; F19 -0.10 -4.94 3.85; Ir(s) -1.02 0.17 -0.69; Ir(s) 0.92 2.02 0.23; Ir(s) 1.57 -0.66 -0.04; Al(l) -2.43 -5.80 0.61; Al(l) -2.89 -3.18 0.82; Ir(s) 0.08 -5.19 -0.53; Ir(s) -0.42 -2.53 -0.70; Ir(s) 2.00 -3.31 0.27; Al(l) -3.15 -0.43 0.72"}}, "doubts": ["Some of these results are doubtful; see the notes after them."], "notes_on_the_results": {"doubts": ["On PET-MAD 44 of 112 starts of Ir(hfac)(CO)2* broke up, so it may split as it lands. Its state is only the lowest that stayed whole."]}, "run_times": ["a search for a fragment's layers with the learned potential PET-MAD (160 atoms): 3,839 s on 16 vCPUs (AMD EPYC).", "anneals by molecular dynamics, and relaxations with a learned potential, and not DFT (128 atoms): 118 s on one shared H100.", "relaxations with a learned potential, and not DFT (128 atoms): 1 s on one shared H100.", "rev-vdW-DF2 relaxation of a slab in our DFT code, 4 runs (128 atoms): 188 to 213 s each on 16 vCPUs (AMD EPYC).", "rev-vdW-DF2 single point on a slab in our DFT code, with a search for lower electronic states, 3 runs (128 to 147 atoms): 134 to 570 s each on 16 vCPUs (AMD EPYC, Intel Xeon).", "a search for a fragment's poses with the learned potential PET-MAD (147 atoms): 3,809 s on 16 vCPUs (Intel Xeon).", "a search for a step's saddles with the learned potential PET-MAD (147 atoms): 1,997 s on 16 vCPUs (AMD EPYC).", "rev-vdW-DF2 search for a saddle and its ends in our DFT code, with the learned potential PET-MAD choosing the steps (147 atoms): 1,163 s on 16 vCPUs (AMD EPYC).", "r²SCAN+rVV10 single point on a slab in our DFT code, with a search for lower electronic states, 2 runs (128 to 147 atoms): 340 to 489 s each on 16 vCPUs (AMD EPYC, Intel Xeon).", "optB88-vdW single point on a slab in our DFT code, with a search for lower electronic states, 2 runs (128 to 147 atoms): 105 to 180 s each on 16 vCPUs (AMD EPYC, Intel Xeon).", "RPBE single point on a slab in our DFT code, with a search for lower electronic states, 2 runs (128 to 147 atoms): 60 to 129 s each on 16 vCPUs (AMD EPYC).", "rev-vdW-DF2 force constants of an adsorbate by finite differences in our DFT code, 4 runs (147 atoms): 986 to 3,314 s each on 16 vCPUs (AMD EPYC, Intel Xeon)."]}